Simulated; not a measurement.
{"formula": "CsSmSiS4", "space_group": "P2_12_12_1", "property": "large polarons", "method": {"name": "r²SCAN+rVV10, by Fröhlich's model and Feynman's solution of it, from the band masses, the Born charges and the vibrations at Γ, with the response to a field in r²SCAN", "program": "our DFT code", "known_error": "In our tests on six simple semiconductors and halides, the electrons' coupling lay within 20% of the value that follows from measurements in five (listed by Devreese, arXiv:cond-mat/0004497) and was half of it in CuCl (whose measured phonon we took from memory), and holes, edges of d or f bands and compounds of Pb, Bi or Po weren't tested; none of those tests used our PAW files with 4f in the core."}, "notes": ["With 4f held in the core, the band edges are those of the other electrons, and the real crystal may have a 4f level between them.", "Masses are in electron masses, at the polar phonons' energy from each band edge, and α is the Fröhlich coupling. The model leaves out short-range forces, which can trap a carrier whatever its α.", "Here k is in the reciprocal vectors of the cell that is given.", "The remaining notes are on the crystal's structure and ground state.", "Sm is calculated as trivalent, with its 4f electrons held in the core, so their moment and levels are left out. Its PAW file is pslibrary's, regenerated with an added f projector that was set by agreement with VASP.", "Sm's empty 4f level may really lie below the conduction band, and narrow the gap.", "The gap in r²SCAN+rVV10 is usually too narrow, unless a real 4f level lies inside it."], "structure": {"cell": {"a": 6.378, "b": 6.708, "c": 17.629}, "sites": [["Cs", "4a", -0.0032, 0.0098, 0.0325], ["Sm", "4a", 0.2069, 0.5164, 0.728], ["Si", "4a", 0.2109, 0.0182, 0.3353], ["S", "4a", 0.0517, 0.5147, 0.0933], ["S", "4a", 0.0698, 0.7489, 0.8564], ["S", "4a", 0.1061, 0.246, 0.8482], ["S", "4a", 0.1181, 0.0651, 0.221]], "relaxed_in": "r²SCAN+rVV10", "starting_structure": "a measured one from the Crystallography Open Database"}, "values": {"electron_frohlich_coupling": 4.42, "electron_polaron_binding_meV": 116, "electron_polaron_mass_m_e": null, "hole_frohlich_coupling": null, "hole_polaron_binding_meV": null, "hole_polaron_mass_m_e": null, "mean_longitudinal_polar_phonon_meV": 25}, "ground_state": {"method": "r²SCAN+rVV10", "program": "our DFT code", "energy_above_hull_meV_per_atom": 0, "magnetic_order_without_4f_moments": "none"}, "notes_on_the_results": {"notes": ["ε∞ is 4.34 and ε₀ is 8.89, and 1/ε∞ − 1/ε₀, as a mean over directions, is 0.116. The longitudinal polar modes that screen most lie between 12 and 68 meV. One mean stands for them only roughly.", "Electrons, at the zone-boundary point k = (0.5, 0, 0.5): the conductivity mass is 1.7, and α uses ⟨√m⟩² = 2.4, over 2 bands. Summed over the polar modes, α is 4.42, and with a mean phonon of 25 meV the length √(ħ/2mω) is 8.0 Å. The polaron is bound by 116 meV, and its mass is 9.3. With the band's anisotropy, the coupling adds to the polaron's mass, to first order, as α = 6.17 would in a round band. The bands' mixing, which is left out, would make the polaron heavier. By direction and band, the masses run from about 0.85 to 56 or more, so one mass stands for them only roughly. The polaron's mass counts as no value, since at so strong a coupling it rises steeply with any error in α, and the carrier may trap itself.", "Holes, at a point near k = (0.37, 0, 0): by our interpolation, one of their bands is flat, or curves the other way, in some direction, so no mass is given, and the model isn't applied.", "Each band within 0.12 eV of an edge is calculated out to 0.4 Å⁻¹ from it, and interpolated smoothly between the calculated directions. The conductivity mass is from the carriers' mean squared speed in those bands, by Boltzmann's weights. Their kT is set to two fifths of the phonons' energy, so that a parabolic band's current would be carried at that energy.", "For the coupling and the range of masses, a band is taken as a parabola in each direction, which understates α and the polaron's mass where it flattens further out. Where it doesn't reach the phonons' energy, the parabola is fitted where it comes nearest to that, and is rough. In the coupling, a split-off band counts by its Boltzmann factor at 300 K, or is left out if it's over 0.04 eV away and flat in some direction. A polaron's mass is the conductivity mass times the factor that Feynman's whole solution gives for the ellipsoid that best fits its band."]}, "run_times": {"this_property": ["Our DFT code, r²SCAN+rVV10 finite-difference Γ-point phonons with their ground state (28 atoms, 12 k-points): 48 min on 16 vCPUs (Intel Xeon).", "Our DFT code, r²SCAN DFPT permittivity and Born charges with their ground state (28 atoms, 12 k-points, 72-point k-mesh for the field's response in a reduced basis): 62 s on one H100 GPU.", "Our DFT code, r²SCAN+rVV10 single point with band energies, 5 runs (28 atoms, 12 k-points): from 10 s (bands at 4 k-points) to 71 s (bands at 99 k-points) on 16 vCPUs (AMD EPYC), summing to 2.4 min.", "Our DFT code, r²SCAN+rVV10 single point with band energies (28 atoms, 12 k-points, bands at 1 k-point): 22 s on 4 vCPUs (AMD EPYC).", "Our DFT code, r²SCAN+rVV10 single point with band energies (28 atoms, 12 k-points, bands at 169 k-points): 67 s on 16 vCPUs (Intel Xeon).", "Together these used 14 vCPU-hours and 62 s of an H100."]}}